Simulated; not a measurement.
{"formula": "Sc2TiRu5Si2", "space_group": "P4/mbm", "property": "plasma frequency and Fermi velocity", "method": {"name": "r²SCAN", "program": "The DFT code and BoltzTraP2 26.3.1", "known_error": "In our tests on 28 metals, its plasma frequencies missed the measured ones by 13% in the median and were mostly too high, most of all in the magnets Fe and FeSn, at 1.7 and 2.6 times the measured."}, "notes": ["BoltzTraP2 interpolated the bands from 1215 irreducible k-points. The sums over the Fermi surface are at 300 K, without spin–orbit coupling. The plasma frequency is Drude's, unscreened. All electrons are taken to have one mean free path λ, which isn't calculated. Correlations that make electrons heavier are left out."], "structure": {"cell": {"a": 9.727, "c": 3.164}, "sites": [["Sc", "4g", 0.172, 0.672, 0], ["Ti", "2a", 0, 0, 0], ["Ru", "2c", 0, 0.5, 0.5], ["Ru", "8j", 0.0688, 0.2049, 0.5], ["Si", "4g", 0.371, 0.871, 0]], "relaxed_in": "r²SCAN", "starting_structure": "a calculated one from the Alexandria database"}, "values": {"plasma_frequency_eV": 3.3, "rms_fermi_velocity_1e5_m_per_s": 2.87, "resistivity_times_mean_free_path_1e-16_ohm_m2": 14.1, "lowest_plasma_frequency_eV": 2.78, "highest_plasma_frequency_eV": 4.15, "resistivity_times_mean_free_path_along_best_axis_1e-16_ohm_m2": 9.29, "resistivity_times_mean_free_path_along_worst_axis_1e-16_ohm_m2": 19.2}, "ground_state": {"method": "r²SCAN", "program": "dft", "energy_above_hull_meV_per_atom": 37, "magnetic_order": "none"}, "notes_on_the_results": {"notes": ["The plasma frequency is 2.78 eV in the ab plane and 4.15 along c, with a root mean square of 3.30. On their own k-mesh, these sums have 0.76 states per eV and atom at the Fermi level.", "The resistivity times λ is 19.2 × 10⁻¹⁶ Ω m² in the ab plane and 9.29 along c, with a harmonic mean of 14.1."]}, "run_times": {"this_property": ["r²SCAN single point with band energies, 10 runs (20 atoms, 144 k-points): from 14 s (bands at 90 k-points) to 65 s (bands at 608 k-points) on 16 vCPUs, summing to 6.3 min.", "BoltzTraP2, band interpolation and Boltzmann transport, 5 runs (20 atoms): from 3 s (12 bands, 42 irreducible k-points) to 15 s (12 bands, 1,215 irreducible k-points) on 4 vCPUs (AMD EPYC), summing to 31 s.", "Together these used 1.7 vCPU-hours."]}}